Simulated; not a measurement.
{"formula": "Cs2Mg(SeO4)2·6H2O", "space_group": "P2_1/c", "property": "elastic stiffness", "method": {"name": "r²SCAN, from the stresses under strains of about 1% with the atoms relaxed, at 0 K", "program": "dft", "known_error": "In our tests of r²SCAN on semiconductors and insulators without moments, the bulk modulus was typically 6% from the measured one (167 crystals), and the shear modulus 4%, mostly too high (57)."}, "notes": ["The constants are the independent ones, in Voigt's notation, with x along a and y in the plane of a and b.", "The first three moduli are a polycrystal's, as Hill's means of Reuss's and Voigt's bounds, and they give the sound speeds and the Debye temperature. The hydrostatic bulk modulus is a single crystal's, in the limit of zero pressure. The minimum conductivity is Cahill's estimate of what vibrations alone would carry in the same solid fully disordered, at high temperature, and isn't the crystal's.", "An elastically stable crystal can still have unstable vibrations.", "The remaining notes are on the crystal's structure and ground state.", "The gap in r²SCAN is typically 20 to 30% too narrow, by our tests."], "structure": {"cell": {"a": 6.473, "b": 12.997, "c": 9.483, "beta": 106.05}, "sites": [["Cs", "4e", 0.3477, 0.1487, 0.6332], ["Mg", "2a", 0, 0, 0], ["H", "4e", 0.0108, 0.6799, 0.6488], ["H", "4e", 0.0742, 0.5939, 0.7678], ["H", "4e", 0.0908, 0.1276, 0.2326], ["H", "4e", 0.3134, 0.0942, 0.2055], ["H", "4e", 0.3333, 0.5582, 0.4017], ["H", "4e", 0.3142, 0.6351, 0.5221], ["Se", "4e", 0.2597, 0.6447, 0.1013], ["O", "4e", 0.0068, 0.1062, 0.8347], ["O", "4e", 0.0404, 0.6859, 0.1413], ["O", "4e", 0.16, 0.1061, 0.1578], ["O", "4e", 0.1974, 0.5728, 0.9531], ["O", "4e", 0.2853, 0.5632, 0.4908], ["O", "4e", 0.4068, 0.5749, 0.2384], ["O", "4e", 0.4051, 0.7439, 0.0784]], "relaxed_in": "r²SCAN", "starting_structure": "a measured one from the Crystallography Open Database"}, "values": {"bulk_modulus_GPa": 24.4, "shear_modulus_GPa": 8.5, "young_modulus_GPa": 22.8, "poisson_ratio": 0.34, "elastically_stable": true, "elastic_constants_GPa": {"C11": 36.2, "C12": 16.6, "C13": 21.5, "C22": 40.5, "C23": 14.4, "C33": 40.0, "C44": 8.0, "C55": 12.3, "C66": 4.4, "C15": -4.8, "C25": 1.2, "C35": -3.3, "C46": -0.1}, "density_g_per_cm3": 2.96, "hydrostatic_bulk_modulus_GPa": 24.2, "bulk_modulus_bounds_GPa": [24.2, 24.6], "shear_modulus_bounds_GPa": [7.7, 9.2], "universal_anisotropy_index": 0.99, "bulk_over_shear_modulus": 2.88, "young_moduli_along_x_y_z_GPa": [21.3, 31.1, 26.5], "linear_compressibilities_along_x_y_z_per_TPa": [14.7, 13.9, 12.7], "longitudinal_sound_speed_km_per_s": 3.47, "transverse_sound_speed_km_per_s": 1.69, "mean_sound_speed_km_per_s": 1.9, "debye_temperature_K": 245, "minimum_lattice_thermal_conductivity_W_per_m_K": 0.71}, "ground_state": {"method": "r²SCAN", "program": "dft", "energy_above_hull_meV_per_atom": 0, "magnetic_order": "none"}, "run_times": {"this_property": ["r²SCAN relaxation in a fixed cell for the elastic constants, 4 runs (62 atoms, 36 k-points): from 35 s (6 steps) to 71 s (7 steps) on 16 vCPUs, summing to 3.5 min.", "r²SCAN relaxation in a fixed cell for the elastic constants, 5 runs (62 atoms, 36 k-points): from 4 s (4 steps) to 5 s (7 steps) on one H100 GPU, summing to 24 s.", "Together these used 56 vCPU-minutes and 24 s of an H100."]}}